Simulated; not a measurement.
{"title": "A matched pair for the selective deposition of TaN: Ta(NMe₂)₅, with aniline as the inhibitor, on Cu(111) and on SiOCH", "precursor": "Ta(NMe₂)₅ [pentakis(dimethylamido)tantalum]", "inhibitor": "aniline", "co-reactant": "NH₃ [ammonia]", "series": ["Selective deposition: each precursor, after aniline, on two surfaces. The first is bare Cu(111), and the second is methylated amorphous SiO₂ (a model of SiOCH), with 2.8 Si–CH₃ and 1.4 OH per nm²", "Selective deposition: Ta(NMe₂)₅ [pentakis(dimethylamido)tantalum], after each inhibitor, on two surfaces. The first is bare Cu(111), and the second is methylated amorphous SiO₂ (a model of SiOCH), with 2.8 Si–CH₃ and 1.4 OH per nm²"], "method": "Plane-wave PAW DFT, on periodic slabs. Learned potentials quenched any glass and proposed the poses and paths, and r²SCAN+rVV10 refined the lowest, so it gives the structures, bond lengths and charges. The other functionals' energies are single points on those structures, with hybrids only where the slab has a gap. A lower pose or path may exist, and only a few sorts of first reaction were searched. On a layer those were up to three sorts at what is left of the surface, and one attack on the inhibitor.", "known_errors": "Such calculations failed our test of whether they predict a measured selectivity. A kinetic rule, which we fixed beforehand, turned their energies into a call of growth on one surface, on the other, or with no selectivity. It was right for 22 of 50 published cases (44%), where always saying “no selectivity” is right for 25. Of the 25 selective cases it got 6 and had 3 backwards, and it called 9 of the other 25 selective. Where all the functionals agreed it was right for 19 of 38. On 24 further cases it got 11, as does that same guess. This tests the slabs, the energies and that rule together, and says nothing of any one energy's accuracy. The simpler comparisons of rates that are given here weren't tested themselves, and neither they nor the methods' agreement should be read as a forecast of whether or where a film grows. Each surface is one small, ideal patch, which is taken to stay as it is. A rate is that of the most reactive site that was found, however scarce, so a face with few such sites can seem as reactive as one with many. Steps, grain boundaries, dirt, later reactions, the precursor's decomposition in the gas and the growth of nuclei are left out, so a ratio of first steps' rates isn't a film's selectivity. This method's transition states missed our check against measurements: r²SCAN+rVV10 put 18 of 19, mostly of small molecules on silicon and metals, lower against the gas than experiments do, and was off by 0.38 eV on average (76% of their mean size, or 3.7 decades in a rate at 250 °C), and rev-vdW-DF2 by 0.30 eV (59%). A second check judged r²SCAN+rVV10's mean errors by pass marks that we fixed beforehand. Its measurements are mostly of small molecules, and its desorptions mostly of weakly bound ones, near 200 K. The 55 free-energy barriers to desorption from metals were 22% off, mostly too high, which passes, but is no better than guessing one value for all (rev-vdW-DF2 was 30% off, mostly too low, and misses). Without Au and Ag r²SCAN+rVV10's error is 32%, which would miss. The 31 on bare oxides and graphite were 18% off, which passes (rev-vdW-DF2 was 29% off, and misses). The 20 prefactors of desorption were 1.5 decades off, mostly too high, which only just passes, but is no better than guessing one value for all. The 16 free-energy barriers to a first reaction on metals were 26% off, mostly too low, which misses (rev-vdW-DF2 was 26% off, mostly too low, and misses). The 14 free-energy barriers to a layer's decomposition on metals were 51% off, mostly too high, which misses, and is no better than guessing one value for all (rev-vdW-DF2 was 50% off, and misses). The worst was four times too high, in a perfect layer that left its fragments no free site, and 3 more layers gave no value. The 10 chances that a precursor reacts at a collision were 4.2 decades off, too high in 8, which misses, and is no better than guessing one value for all (rev-vdW-DF2 was 4.0 decades off, too high in 8, and misses). About half of those references are our estimates from the dose that saturates a face, whereas the calculation is for its best site. The 12 chances that H₂ or CH₄ reacts at a collision with a metal were 1.6 decades off, too high in 12, which passes (rev-vdW-DF2 was 1.0 decades off, too high in 10, and passes). The 43 full layers' densities were 27% off, which misses. On metals the outcome was right for 42 of 43 molecules that react on heating, and 18 of 27 that leave whole, which misses. Another 5 of its slowest cases hadn't ended. No rate was checked for a precursor of Mo, Ru or Hf, on a native oxide, or for any precursor on a layer. The SiOCH slab may not be in its lowest form. ", "definitions": "Energies are electronic ones, in eV, with no zero-point term. A binding energy, a top and a reaction energy count from the surface and the molecule apart, and are negative where they lie lower. A reaction's top is its highest saddle, or what stands in for one, and its products may lie higher still. Its barrier is that top above the whole molecule's bound state, as it's given. No barrier was searched between that state and the gas or a path's start, so the desorption barrier is taken as the binding's size. A reaction's values are those of the site where its path was followed, and its product may lie lower at another. A table of the fastest reaction's rates takes each method's own fastest at each temperature. But on a layer each reaction's way in from the gas was followed too, and gives the top where it's the harder step. A layer's loss counts from the intact layer, with any co-reactant apart. It's that of one of the better-held molecules, so a weaker one may go sooner, and the last ones later. A method that has no value for it is given r²SCAN+rVV10's in the fates. Those and the uptakes are a freshly dosed layer's, before any co-reactant. A star marks what is bound to the surface, and ·H a molecule or ligand that has taken up a hydrogen.", "rates": {"about": "Rates are by transition-state theory, from each named method's energies on r²SCAN+rVV10's structures, with a value for each temperature. The spread is the range of the methods' logarithms. rev-vdW-DF2 and optB88-vdW are close kin, so their agreement shows little. Gases are ideal, with their translation, rigid rotation, symmetry number and spin. Calculated vibrations are r²SCAN+rVV10's harmonic ones, of the whole molecule and of the surface's light atoms that it engages. A small imaginary one counts as real, and any under 50 cm⁻¹ is raised to that. Estimated vibrations come from a rule of ours, which turns a gas's rigid motions into soft vibrations and is fitted to calculated ones, so their prefactors are only typical ones. On 919 calculated states, most of them outside that fit, it misses the free energy's thermal part by 12% on average (about 13-fold in a rate at 280 °C), and by far more with bulky ligands, so it's shifted to match a like calculated state where there is one. For a bulky precursor that is bonded or reacting on an insulator's layer, that shift instead comes from fits of ours to how tightly its structure is held, made on about 4,000 calculated states. With each face left out in turn, they miss those states' thermal part by 5% on average (about threefold in a rate at 250 °C). They're less sure in the most crowded states, and at a top that is no saddle. On a conductor's layer the same fits are used, and are less sure, since they were made on insulators. They're corrected there by half of their mean miss on the clean face, for that precursor or else for others. Every site is taken to cover 0.2 nm², to match the calculated one, to ignore its neighbours and to trap each molecule that strikes it while it's empty. Desorption follows from that by detailed balance. “At once” marks a constant over kT/h, about 10¹³ s⁻¹, where this theory fails and no spread is given. A reaction's rate is how fast an unreacted site is converted for good, if that were its only reaction. A product can fall back until its by-product leaves, or until a further step uses it up, which is assumed to take a second. Only the time that a site spends unreacted is counted, so a rate can exceed that step's. A layer's group that leaves as a molecule counts as lost only once it's in the gas. An H atom that splits off an arriving molecule on a metal is assumed not to return. The rate includes the wait for a molecule, so it can't exceed the collisions, and methods that all reach that limit may still differ on the barrier. Tunnelling, other conformers and a weakly bound molecule's free gliding are left out, so the spread isn't the whole error. These are single steps on an ideal face, and not rates of growth.", "celsius": [150, 250, 350], "pressures_Pa": {"precursor": 10, "inhibitor": 100, "co-reactant": 100}}, "surfaces": {"Cu(111)": {"is": "bare Cu(111)", "work_function_eV": {"r²SCAN+rVV10": 4.93}}, "SiOCH": {"is": "methylated amorphous SiO₂ (a model of SiOCH), with 2.8 Si–CH₃ and 1.4 OH per nm²", "note": "This is one patch of 1.5 nm² of one glass, whose sites differ from each other and from other patches'. It has strained small rings, and hollows about 5 Å deep. Its methyls are all on top, where a real low-k film also has them inside, and often pores.", "slab's_band_edges_from_the_vacuum_eV": {"r²SCAN+rVV10": {"highest_filled": -7.73, "lowest_empty": -1.43}, "HSE06-D3(BJ)": {"highest_filled": -8.57, "lowest_empty": -1.24}}}}, "precursor_on_the_clean_surfaces": {"Cu(111)": {"cell": "0.88 nm², 64 atoms before the gas, 4×4 k-points and 510 eV", "doubts": ["Some of these results are doubtful; see the notes after them."], "whole_molecule": {"held_by": "no bond or hydrogen bond, going by distances", "shortest_distances_Å": {"its H to the face's Cu": 2.33}, "bader_charge_of_the_bound_molecule_e": 0.0, "binding_energy_eV": {"r²SCAN+rVV10": -1.32, "rev-vdW-DF2": -1.03, "optB88-vdW": -1.34, "spread": "0.31 eV (23%)"}, "vibrations": "calculated", "desorption": {"log10_prefactor_per_second_at_250_C": 18.3, "log10_rate_constant_per_second": {"r²SCAN+rVV10": [2.8, 5.8, 7.8], "rev-vdW-DF2": [6.3, 8.6, 10.1], "optB88-vdW": [2.6, 5.6, 7.6], "spread": [3.7, 3.0, 2.5]}}}, "fastest_reaction_by_r²SCAN+rVV10_at_250_C": {"equation": "Ta(NMe₂)₅ → C₁₀H₂₉N₅Ta* + H*, by C–H scission", "doubts": ["Some of these results are doubtful; see the notes after them."], "sort": "scission of one of its C–H bonds", "lengths_at_its_top_Å": {"C–H, parting": 1.8}, "bader_charge_of_the_gas's_atoms_at_its_end_e": -0.24, "reaction_energy_eV": {"r²SCAN+rVV10": -0.87, "rev-vdW-DF2": -0.47, "optB88-vdW": -0.72, "spread": "0.40 eV (46%)"}, "vibrations": "calculated", "log10_prefactor_per_second_at_250_C": 12.7, "notes_on_the_results": {"doubts": ["By r²SCAN+rVV10 at 250 °C its H could return within a second, so its rate holds only if that H is carried off.", "On its path the molecule comes near its periodic image, so the values include that contact."]}}, "other_reactions": [{"equation": "Ta(NMe₂)₅ → Ta(NMe₂)₄* + NMe₂*", "doubts": ["Some of these results are doubtful; see the notes after them."], "r²SCAN+rVV10": {"reaction_energy_eV": -0.8}, "notes_on_the_results": {"doubts": ["At 250 °C its product mostly falls back.", "On its path the molecule comes near its periodic image, so the values include that contact."]}}], "notes_on_the_results": {"doubts": ["The bound molecule comes within 2.6 Å of its periodic image, so its energy includes that contact."]}}, "SiOCH": {"cell": "1.45 nm², 109 atoms before the gas, 1×1 k-points and 540 eV", "whole_molecule": {"held_by": "1 hydrogen bond between its N and the face's H", "shortest_distances_Å": {"its N to the face's H": 1.73}, "bader_charge_of_the_bound_molecule_e": 0.07, "binding_energy_eV": {"r²SCAN+rVV10": -0.96, "rev-vdW-DF2": -0.87, "optB88-vdW": -1.21, "HSE06-D3(BJ)": -1.04, "ωB97M-V": -0.99, "spread": "0.34 eV (35%)"}, "vibrations": "calculated", "desorption": {"log10_prefactor_per_second_at_250_C": 19.6, "log10_rate_constant_per_second": {"r²SCAN+rVV10": [9.5, 11.4, 12.8], "rev-vdW-DF2": [10.6, 12.3, "at once"], "optB88-vdW": [6.5, 9.0, 10.7], "HSE06-D3(BJ)": [8.6, 10.7, 12.1], "ωB97M-V": [9.2, 11.2, 12.5], "spread": [4.1, 3.3, null]}}}, "fastest_reaction_by_r²SCAN+rVV10_at_250_C": {"equation": "O–H* + Ta(NMe₂)₅ → O–Ta(NMe₂)₄* + HNMe₂", "sort": "exchange of its NMe₂ with the face's O–H", "lengths_at_its_top_Å": {"O–H, parting": 1.16, "H–N, forming": 1.33, "Ta–O, forming": 3.36}, "reaction_energy_with_the_by_product_in_the_gas_eV": {"r²SCAN+rVV10": -1.38, "rev-vdW-DF2": -1.3, "optB88-vdW": -1.61, "HSE06-D3(BJ)": -1.58, "ωB97M-V": -1.5, "spread": "0.31 eV (22%)"}, "desorption_barrier_of_the_by_product_eV": {"r²SCAN+rVV10": 0.32, "rev-vdW-DF2": 0.19, "optB88-vdW": 0.34, "HSE06-D3(BJ)": 0.18, "ωB97M-V": 0.4, "spread": "0.22 eV (69%)"}, "vibrations": "calculated"}}}, "inhibitor_on_the_clean_surfaces": {"Cu(111)": {"cell": "0.88 nm², 64 atoms before the gas, 4×4 k-points and 510 eV", "whole_molecule": {"held_by": "1 bond between its N and the face's Cu", "shortest_distances_Å": {"its N to the face's Cu": 2.21}, "bader_charge_of_the_bound_molecule_e": 0.06, "binding_energy_eV": {"r²SCAN+rVV10": -1.18, "rev-vdW-DF2": -0.86, "optB88-vdW": -0.96, "spread": "0.32 eV (27%)"}, "vibrations": "calculated", "desorption": {"log10_prefactor_per_second_at_250_C": 17.2, "log10_rate_constant_per_second": {"r²SCAN+rVV10": [4.3, 6.8, 8.4], "rev-vdW-DF2": [8.1, 9.8, 11.0], "optB88-vdW": [6.9, 8.9, 10.2], "spread": [3.8, 3.0, 2.6]}}}, "fastest_reaction_by_r²SCAN+rVV10_at_250_C": {"equation": "aniline → NHPh* + H*, by N–H scission", "doubts": ["Some of these results are doubtful; see the notes after them."], "sort": "scission of its N–H bond", "lengths_at_its_top_Å": {"N–H, parting": 1.62}, "bader_charge_of_the_gas's_atoms_at_its_end_e": -0.78, "vibrations": "calculated", "log10_prefactor_per_second_at_250_C": 12.5, "notes_on_the_results": {"doubts": ["By r²SCAN+rVV10 at 250 °C its H could return within a second, so its rate holds only if that H is carried off.", "Its reaction energy is that of a lower form of the product, to which no way was calculated."]}}, "other_reactions": [{"equation": "aniline → C₆H₆N* + H*, by C–H scission"}]}, "SiOCH": {"cell": "1.45 nm², 109 atoms before the gas, 1×1 k-points and 540 eV", "whole_molecule": {"held_by": "1 hydrogen bond between its N and the face's H and 1 hydrogen bond between its H and the face's O", "shortest_distances_Å": {"its N to the face's H": 1.87, "its H to the face's O": 2.24}, "bader_charge_of_the_bound_molecule_e": 0.06, "binding_energy_eV": {"r²SCAN+rVV10": -0.93, "rev-vdW-DF2": -0.91, "optB88-vdW": -1.13, "HSE06-D3(BJ)": -1.05, "ωB97M-V": -0.98, "spread": "0.22 eV (24%)"}, "vibrations": "calculated", "desorption": {"log10_prefactor_per_second_at_250_C": 17.6, "log10_rate_constant_per_second": {"r²SCAN+rVV10": [7.8, 9.7, 10.9], "rev-vdW-DF2": [8.1, 9.9, 11.1], "optB88-vdW": [5.4, 7.8, 9.3], "HSE06-D3(BJ)": [6.3, 8.5, 9.9], "ωB97M-V": [7.2, 9.2, 10.5], "spread": [2.7, 2.1, 1.8]}}}, "fastest_reaction_by_r²SCAN+rVV10_at_250_C": {"equation": "aniline → NHPh* + H*, by N–H scission, opening one of the face's Si–O bonds", "doubts": ["Some of these results are doubtful; see the notes after them."], "sort": "scission of its N–H bond", "lengths_at_its_top_Å": {"N–H, parting": 1.48, "O–Si, parting": 1.95, "H–O, forming": 1.08, "N–Si, forming": 1.84}, "bader_charge_of_the_gas's_atoms_at_its_end_e": -0.11, "vibrations": "calculated", "log10_prefactor_per_second_at_250_C": 12.2, "notes_on_the_results": {"doubts": ["By r²SCAN+rVV10 at 250 °C its product mostly falls back, so its rate rests on the assumed further step, and would be higher if that is quicker."]}}, "other_reactions": [{"equation": "OH* + aniline → NHPh* + H₂O", "r²SCAN+rVV10": {"reaction_energy_with_the_by_product_in_the_gas_eV": 0.24}}]}}, "inhibitor_layers": {"Cu(111)": {"form": "a layer of C₆H₆N from aniline, held by N–Cu bonds (aniline → C₆H₆N* + ½ H₂)", "height_Å": 6.4, "bonds_to_the_face": {"N–Cu": {"for_each_molecule": 2.0, "mean_Å": 2.04}}, "share_of_the_face_hidden_from_above": 1.0, "widest_opening_from_above_Å": 0.1, "widest_opening_with_one_missing_Å": 1.8, "energy_of_adding_the_first_eV": {"r²SCAN+rVV10": -0.46, "rev-vdW-DF2": -0.1, "optB88-vdW": -0.18, "spread": "0.36 eV (78%)"}, "loss_by_NH₃": {"equation": "C₆H₆N* + NH₃ → aniline + NH₂*", "doubts": ["Some of these results are doubtful; see the notes after them."], "reaction_energy_with_the_by_product_in_the_gas_eV": {"r²SCAN+rVV10": 0.38, "rev-vdW-DF2": 0.26, "optB88-vdW": 0.44, "spread": "0.18 eV (47%)"}, "vibrations": "calculated", "log10_rate_per_molecule_per_second": {"r²SCAN+rVV10": [-4.9, -3.5, -2.5], "rev-vdW-DF2": [-5.3, -3.8, -2.7], "optB88-vdW": [-4.9, -3.4, -2.4], "spread": [0.4, 0.4, 0.3]}, "notes_on_the_results": {"doubts": ["The layer is crowded, in that its weakest molecule gains 0.6 eV less than a lone one in r²SCAN+rVV10. Any one molecule's loss can relieve that, so a fast loss may only thin the layer."]}}, "notes_on_the_results": {"doubts": ["At 200 °C, with the inhibitor at 100 Pa and what it gives off at 0.1 Pa, this layer's free energy is about 1.2 eV a cell above that of the clean face, by r²SCAN+rVV10 and a lone molecule's thermal terms. So it would fill only with more of the inhibitor, or less of that gas."]}}, "SiOCH": {"form": "a layer of C₆H₆N and H from aniline, held by N–Si bonds, in which each molecule has opened one of the face's own bonds (aniline → C₆H₆N* + H*)", "doubts": ["Some of these results are doubtful; see the notes after them."], "height_Å": 5.3, "bonds_to_the_face": {"N–Si": {"for_each_molecule": 1.0, "mean_Å": 1.73}}, "hydrogen_bonds": {"the face's O–H to its N": {"for_each_molecule": 0.2, "mean_Å": 1.81}}, "share_of_the_face_hidden_from_above": 0.88, "widest_opening_from_above_Å": 2.2, "widest_opening_with_one_missing_Å": 3.1, "face's_protons_left_in_the_cell": {"O–H": 8}, "energy_of_adding_the_first_eV": {"r²SCAN+rVV10": -0.95, "rev-vdW-DF2": -0.88, "optB88-vdW": -1.04, "HSE06-D3(BJ)": -1.04, "ωB97M-V": -0.98, "spread": "0.16 eV (17%)"}, "notes_on_the_results": {"doubts": ["By r²SCAN+rVV10 this form wouldn't be taken up in 100 s at 100 Pa and then stay for a second, between 100 and 300 °C, so the layer may not form.", "Its first molecule's energy is -0.95 eV in r²SCAN+rVV10, where the separate calculation of its reactions on the clean face gave -0.54, at another site or in another pose or cell.", "The layer with a hole lies 0.5 eV above the best packing of as many molecules, and one of its face's atoms is 3.3 Å from its place on the clean face. So the hole may be more reactive than a site that was never filled."]}}}, "precursor_on_a_full_layer": {"Cu(111)": {"note": "These take the layer as given, though r²SCAN+rVV10 doesn't show it to stay at 350 °C.", "not_searched": ["The products of scission of one of its C–H bonds didn't keep their bonds as DFT relaxed them."], "whole_molecule": {"held_by": "no bond or hydrogen bond, going by distances", "shortest_distances_Å": {"its H to an inhibitor's H": 2.21}, "height_of_its_Ta_above_the_undisturbed_layer's_highest_heavy_atom_Å": 4.4, "bader_charge_of_the_bound_molecule_e": 0.0, "binding_energy_eV": {"r²SCAN+rVV10": -0.63, "rev-vdW-DF2": -0.56, "optB88-vdW": -0.86, "spread": "0.30 eV (48%)"}, "vibrations": "estimated", "desorption": {"log10_rate_constant_per_second": {"r²SCAN+rVV10": ["at once", "at once", "at once"], "rev-vdW-DF2": ["at once", "at once", "at once"], "optB88-vdW": [10.7, 12.4, "at once"]}}}, "fastest_reaction_by_r²SCAN+rVV10_at_250_C": {"equation": "Ta(NMe₂)₅ → Ta(NMe₂)₄* + NMe₂*", "doubts": ["Its way in between the inhibitors wasn't followed all the way from the gas, and may have a higher point.", "Some of these results are doubtful; see the notes after them."], "sort": "scission of its Ta–NMe₂ bond", "lengths_at_its_top_Å": {"Ta–N, parting": 4.61}, "vibrations": "estimated", "notes_on_the_results": {"doubts": ["By r²SCAN+rVV10 at 250 °C its product mostly falls back, so its rate rests on the assumed further step, and would be higher if that is quicker.", "Its saddle wasn't followed down to the reactants and the products.", "Its product has a TaC₈H₂₄N₄ with no bond to the face or the layer. Whether that would stay wasn't calculated.", "The search drew one of the face's own Cu atoms 7.3 Å up, and the energies include that. No barrier to that was calculated.", "The search drew one of the face's own Cu atoms 7.3 Å up in the products, and the energies include that. No barrier to that was calculated."]}}}, "SiOCH": "It wasn't calculated, since this layer isn't shown to stay at any of these temperatures, by any of the methods."}, "precursor_on_a_layer_with_one_molecule_missing": {"Cu(111)": {"note": "These take the layer as given, though r²SCAN+rVV10 doesn't show it to stay at 350 °C.", "not_searched": ["The products of scission of its Ta–NMe₂ bond didn't keep their bonds as DFT relaxed them."], "whole_molecule": {"held_by": "no bond or hydrogen bond, going by distances", "shortest_distances_Å": {"its C to an inhibitor's H": 2.61}, "height_of_its_Ta_above_the_undisturbed_layer's_highest_heavy_atom_Å": 4.2, "bader_charge_of_the_bound_molecule_e": 0.01, "binding_energy_eV": {"r²SCAN+rVV10": -0.67, "rev-vdW-DF2": -0.58, "optB88-vdW": -0.88, "spread": "0.30 eV (45%)"}, "vibrations": "estimated", "desorption": {"log10_rate_constant_per_second": {"r²SCAN+rVV10": ["at once", "at once", "at once"], "rev-vdW-DF2": ["at once", "at once", "at once"], "optB88-vdW": [10.4, 12.2, "at once"]}}}}, "SiOCH": "It wasn't calculated, since this layer isn't shown to stay at any of these temperatures, by any of the methods."}, "comparison": {"about": "These are calculated steps on ideal slabs, and no forecast of whether or where a film grows, even where the methods agree. A rule that we built on such steps called 22 of 50 published cases of selective deposition rightly (44%), where always saying “no selectivity” gets 25. What follows comes from the same states as the rates above. The precursor's uptake is how often an empty site gains it for at least a second. Where the bound molecule stays that long, every collision is assumed to count, less any that a calculated saddle before that state turns back. Otherwise it's the collisions times the chance of its likeliest reaction that leaves its central atom there. It has a range where a product can fall back or carry that atom off, or where the whole molecule, if it ignored its neighbours, would fill most sites but leaves within a second, as the further step that uses that state up takes a second or no time. Where r²SCAN+rVV10 has a by-product leave within that second, its calculated exit is the further step, and gives no range. By our own criterion the inhibitor stays where a lone molecule takes the layer's form within 100 s at 100 Pa, and then can't return to the gas within a second. A form that loses an H to a metal, or an acidic one to a bare metallic nitride's N or a metal's adsorbed O (whose hop to the metal is assumed), stays instead unless it's over 0.2 eV uphill in free energy, with that H adsorbed or gone as H₂ at 0.1 Pa, and always where we lack the H's energy. The layer is then taken to be complete, unless heat removes one of its molecules, or takes one over the top of a scission on a metal (other than a β hydrogen's), within a second, which may only thin it, and the precursor then has no rate. Nor has it where a form that wouldn't last crosses such a top, or loses one of two fragments other than H, sooner than it returns to the gas. Otherwise, where no form stays the surface is taken to be clean, though a few molecules may still break there, and where only another form does, whose layer wasn't calculated, the precursor has no rate. A layer is full by our own cut-off on what a further molecule gains, and a missing molecule's site is as it was before the inhibitor came. Further bonds, cross-links and reactions of a molecule's leftover ligands are left out, and only a few sorts of loss were searched. A form that has given off a by-product is assumed not to return, though on a hydroxylated oxide it might, by taking a neighbouring OH's proton.", "the_inhibitor's_fate": {"Cu(111)": {"note": "These leave out its decomposition, which has no calculated rate.", "r²SCAN+rVV10": ["stays but may not fill its layer", "stays only if its by-product can't return", "doesn't stay"], "rev-vdW-DF2": ["doesn't stay", "doesn't stay", "doesn't stay"], "optB88-vdW": ["doesn't stay", "doesn't stay", "doesn't stay"]}, "SiOCH": {"r²SCAN+rVV10": ["doesn't stay by the paths that were found", "doesn't stay by the paths that were found", "doesn't stay"], "rev-vdW-DF2": ["doesn't stay by the paths that were found", "doesn't stay by the paths that were found", "doesn't stay"], "optB88-vdW": ["doesn't stay by the paths that were found", "doesn't stay by the paths that were found", "doesn't stay"], "HSE06-D3(BJ)": ["doesn't stay by the paths that were found", "doesn't stay by the paths that were found", "doesn't stay"], "ωB97M-V": ["doesn't stay by the paths that were found", "doesn't stay by the paths that were found", "doesn't stay"]}}, "log10_of_the_precursor's_uptake_on_Cu(111)_over_that_on_SiOCH": {"without the inhibitor": {"r²SCAN+rVV10": [0.0, 0.0, -0.2], "rev-vdW-DF2": [-0.9, -1.8, -2.2], "optB88-vdW": [0.0, -0.1, -0.5], "spread": [0.9, 1.8, 2.0]}}, "at_250_C": {"the inhibitor": "By r²SCAN+rVV10, on Cu(111) the inhibitor stays only if its by-product can't return, and on SiOCH it doesn't stay by the paths that were found. On Cu(111) the layer's form lasts only if the H that it loses is carried off. On Cu(111) the full layer's free energy is about 1.7 eV a cell above that of the clean face, with its by-product at 0.1 Pa, so it may not fill. On Cu(111) no rate is given for the layer's loss by heat. By rev-vdW-DF2 and optB88-vdW, on Cu(111) it doesn't stay.", "without the inhibitor": "By r²SCAN+rVV10, on Cu(111) the precursor is taken up by reacting (Ta(NMe₂)₅ → C₁₀H₂₉N₅Ta* + H*, by C–H scission), at about 10^4 s⁻¹. On Cu(111) that holds only if the H that it loses doesn't return, which is unlikely unless it reacts further, as the step is uphill in free energy even with that H gone as H₂. On SiOCH the precursor is taken up by reacting (O–H* + Ta(NMe₂)₅ → O–Ta(NMe₂)₄* + HNMe₂), at about 10^4 s⁻¹. Its calculated uptake is within tenfold on the two by r²SCAN+rVV10 and optB88-vdW, but at least tenfold faster on SiOCH by rev-vdW-DF2. It's over 1 s⁻¹ on both by all 3 methods."}}, "run_times": {"about": "Measured hours of all the calculations that this pair draws on, most of which other records share. A card is a GPU.", "programs": ["dft", "dft", "PET-MAD-S 1.6.0", "dft-python", "simple-dftd3 1.7"], "r²SCAN+rVV10": {"core_hours": 1761.46}, "rev-vdW-DF2": {"core_hours": 234.44}, "optB88-vdW": {"core_hours": 207.11}, "HSE06-D3(BJ)": {"core_hours": 13.68, "card_hours": 0.07}, "ωB97M-V": {"core_hours": 35.59, "card_hours": 0.15}, "searches, and other runs": {"core_hours": 1118.62, "card_hours": 0.25}}}